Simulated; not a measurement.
{"material": "amorphous B₆₈C₃₂ at 1.972 g/cm³", "family": "covalent amorphous films", "design": {"base": "B", "second": "C", "second_percent": 32, "third": null, "third_percent": 0, "fourth": null, "fourth_percent": 0, "packing": 72}, "nominal_atomic_percent": {"B": 68.0, "C": 32.0}, "method": "One cell of this glass, which learned potentials quenched from the melt and DFT then relaxed. One cell's values scatter about the glass's. Springs hindered gas molecules from forming while it was hot, and where there is Si they also hinder any O from bonding to C or H. The density is an input. So fast a quench leaves far more dangling bonds than a real film has, and the composition may really crystallise or unmix. VASP then calculated the cells in r²SCAN+rVV10 at one k-point, without spin. A cell counts as relaxed if no force is over 0.15 eV/Å. A learned potential proposes how the ions follow a strain or a field, and directions in which it slides are pinned. That can leave one cell's modulus a fifth too high. The moduli are Voigt's averages, an upper bound. Neighbours are counted within 0.4 Å of the sum of their covalent radii but not across four-membered rings, and their means are over the atoms other than hydrogen. The mean bond length averages each kind of bond's median, and leaves out bonds to hydrogen. The formation energy is from the elements' crystals and molecules, whose runs had their own cutoff and k-meshes, with no correction. The electrons' responses are plain r²SCAN's. The spectrum is of independent electrons on a finer mesh, with the empty bands raised by HSE06's shift. The index is at 633 nm, from ε∞ in a finite field, with that spectrum's dispersion. A defect's absorption can pull a cell's index below √ε∞.", "check_against_measurements": {"summary": "Against measurements on deposited films, at their measured densities, this method's mean error, and its root-mean-square error in a change, were: Young's modulus 15% high and 31% (9 cases, and 4 with no value); index 31% high and 76% (10 cases, and 7 with no value); dielectric constant κ 4% low and 23% (13 cases, and 1 with no value). Over amorphous materials of all sorts, they were 1% high and 2% for 50 bond lengths, and 1% high and 13% for 53 coordination numbers. The index did no better than predicting no change. No formation energy or thermal conductivity was compared.", "properties": {"Young's modulus": {"bar": "missed, with an error in a change of 31%, against a bar of 22% and 143% for predicting no change", "least_change_taken_as_resolved": "37%"}, "dielectric constant κ": {"bar": "missed, with an error in a change of 23%, against a bar of 15% and 40% for predicting no change", "least_change_taken_as_resolved": "27%"}, "mean bond length": {"bar": "missed, with an error in a change of 2.7% among films, against a bar of 2% and 22% for predicting no change", "least_change_taken_as_resolved": "4%"}, "mean coordination number": {"bar": "missed, with an error in a change of 13% (15% among films), against a bar of 10% and 69% for predicting no change", "least_change_taken_as_resolved": "17%"}}, "failed": {"refractive index": "an error in a change of 76%, against a bar of 3.5% and 18% for predicting no change"}}, "atoms_in_the_cell": {"B": 68, "C": 32}, "density_g_per_cm3": 1.972, "youngs_modulus_gpa": 207.796, "mean_coordination": 4.54, "mean_bond_length_angstrom": 1.693, "formation_energy_ev_per_atom": 0.35, "pressure_gpa": -5.024, "bulk_modulus_gpa": 131.425, "shear_modulus_gpa": 84.027, "failures": [], "structure_from_the_learned_potential": {"cubic_cell_side_angstrom": 9.805, "positions_angstrom": {"B": [[4.965, 9.646, 7.844], [4.764, 9.65, 3.857], [4.031, 8.072, 4.371], [8.819, 9.208, 9.457], [1.071, 5.149, 9.146], [3.829, 3.986, 4.886], [9.174, 0.416, 4.133], [7.002, 6.242, 7.484], [3.873, 6.944, 6.841], [4.923, 1.008, 0.925], [7.154, 4.811, 5.325], [3.262, 8.556, 1.833], [4.643, 3.753, 6.484], [5.0, 5.823, 1.245], [0.211, 8.586, 4.226], [5.889, 5.092, 6.621], [2.949, 9.46, 3.477], [4.776, 4.052, 1.919], [4.253, 5.421, 5.99], [0.037, 4.756, 6.344], [4.316, 0.029, 2.244], [8.99, 3.75, 1.085], [4.984, 1.062, 5.124], [6.328, 7.886, 7.802], [5.093, 2.833, 4.924], [0.195, 8.525, 7.586], [5.995, 4.461, 0.583], [8.474, 6.411, 6.645], [2.135, 4.824, 2.01], [9.652, 6.179, 8.53], [6.455, 8.085, 1.068], [1.936, 0.107, 4.7], [3.992, 8.471, 9.25], [9.159, 6.24, 4.191], [5.627, 5.919, 5.062], [8.105, 5.377, 8.539], [0.48, 6.405, 0.385], [9.576, 4.468, 8.056], [5.114, 3.984, 3.582], [5.567, 6.379, 8.305], [8.627, 0.505, 7.039], [6.848, 6.189, 2.857], [1.337, 7.991, 0.115], [8.445, 3.519, 9.079], [7.05, 8.967, 9.212], [0.953, 6.635, 6.005], [0.46, 3.509, 9.444], [7.739, 4.88, 0.381], [5.9, 0.873, 6.62], [6.855, 9.442, 7.502], [2.318, 4.685, 4.816], [1.066, 0.336, 8.056], [2.624, 5.76, 7.152], [0.755, 4.72, 1.031], [6.623, 3.509, 4.297], [3.617, 9.734, 5.129], [7.233, 3.197, 0.631], [4.712, 8.082, 2.753], [8.562, 8.025, 2.206], [8.055, 2.855, 2.273], [7.62, 2.071, 8.338], [5.675, 2.693, 1.081], [3.677, 5.178, 9.689], [4.081, 0.654, 6.593], [9.02, 5.594, 1.485], [8.53, 6.524, 0.056], [1.938, 6.746, 3.636], [6.34, 3.446, 6.142]], "C": [[6.31, 5.098, 3.881], [8.428, 6.5, 2.779], [4.552, 6.962, 5.385], [8.644, 5.353, 5.432], [1.701, 2.718, 8.8], [5.75, 7.056, 2.056], [1.556, 5.208, 6.082], [2.72, 3.662, 8.339], [0.673, 7.131, 4.529], [6.909, 2.193, 6.884], [3.262, 1.703, 7.372], [3.669, 3.044, 7.487], [7.712, 2.52, 3.705], [0.589, 0.076, 5.225], [9.793, 7.078, 7.202], [7.924, 0.464, 8.513], [2.546, 5.09, 8.591], [5.86, 9.273, 0.339], [2.992, 7.804, 3.172], [2.077, 5.243, 3.439], [4.765, 0.112, 9.414], [9.138, 9.124, 3.104], [5.165, 5.459, 9.472], [8.03, 8.006, 0.529], [0.489, 9.077, 9.103], [4.645, 7.76, 7.98], [2.044, 1.503, 8.182], [3.545, 4.809, 1.378], [0.261, 9.805, 6.694], [2.815, 8.252, 0.393], [7.904, 1.467, 6.031], [8.201, 1.551, 4.619]]}}, "structure_relaxed_by_dft": {"cubic_cell_side_angstrom": 9.805, "positions_angstrom": {"B": [[4.646, 0.967, 8.145], [4.84, 9.558, 3.89], [4.091, 8.019, 4.366], [8.792, 9.177, 9.413], [1.075, 5.135, 9.146], [3.778, 3.954, 4.884], [9.202, 0.426, 4.142], [7.031, 6.294, 7.433], [3.885, 6.838, 6.853], [4.872, 1.177, 1.138], [7.161, 4.835, 5.364], [3.276, 8.609, 1.807], [4.605, 3.72, 6.482], [4.989, 5.796, 1.22], [0.26, 8.578, 4.176], [5.857, 5.075, 6.632], [2.976, 9.468, 3.406], [4.778, 4.084, 1.947], [4.212, 5.404, 5.938], [0.034, 4.68, 6.391], [4.304, 0.055, 2.308], [9.047, 3.786, 1.114], [5.048, 0.995, 5.09], [6.196, 7.812, 7.704], [5.086, 2.833, 4.939], [0.176, 8.516, 7.571], [5.969, 4.406, 0.624], [8.523, 6.441, 6.62], [2.139, 4.83, 2.022], [9.655, 6.166, 8.479], [6.391, 8.059, 0.999], [1.967, 0.05, 4.72], [4.142, 8.375, 9.271], [9.174, 6.214, 4.175], [5.65, 5.927, 5.086], [8.098, 5.39, 8.515], [0.475, 6.428, 0.351], [9.548, 4.439, 8.069], [5.082, 4.009, 3.613], [5.536, 6.158, 8.194], [8.681, 0.549, 7.031], [6.849, 6.192, 2.85], [1.373, 7.972, 0.098], [8.448, 3.485, 9.106], [6.98, 8.87, 9.11], [0.942, 6.578, 5.918], [0.466, 3.501, 9.48], [7.755, 4.878, 0.36], [5.841, 0.843, 6.753], [6.758, 9.481, 7.531], [2.276, 4.576, 4.804], [1.038, 0.32, 8.095], [2.616, 5.591, 7.14], [0.777, 4.775, 1.023], [6.639, 3.531, 4.326], [3.645, 9.759, 5.045], [7.245, 3.238, 0.706], [4.752, 8.081, 2.707], [8.589, 8.02, 2.265], [8.098, 2.894, 2.286], [7.642, 2.056, 8.343], [5.686, 2.698, 1.094], [3.679, 5.127, 9.688], [3.962, 0.893, 6.345], [9.025, 5.635, 1.459], [8.514, 6.53, 0.021], [1.973, 6.752, 3.607], [6.321, 3.439, 6.15]], "C": [[6.299, 5.134, 3.903], [8.426, 6.49, 2.767], [4.547, 6.913, 5.392], [8.652, 5.358, 5.434], [1.72, 2.672, 8.841], [5.76, 7.041, 2.017], [1.546, 5.149, 6.084], [2.757, 3.601, 8.408], [0.695, 7.111, 4.46], [6.95, 2.206, 6.886], [3.31, 1.609, 7.516], [3.749, 3.026, 7.61], [7.77, 2.567, 3.708], [0.606, 0.086, 5.227], [0.04, 7.092, 7.156], [7.9, 0.426, 8.488], [2.55, 5.069, 8.614], [5.667, 9.093, 0.097], [3.016, 7.817, 3.169], [2.097, 5.232, 3.446], [4.809, 0.419, 9.57], [9.174, 9.14, 3.087], [5.176, 5.356, 9.447], [7.942, 8.005, 0.424], [0.474, 9.048, 9.093], [4.645, 7.645, 7.947], [2.04, 1.455, 8.245], [3.537, 4.81, 1.371], [0.275, 0.003, 6.703], [2.874, 8.288, 0.333], [7.955, 1.496, 6.028], [8.236, 1.568, 4.623]]}}, "run_times": ["melt and quenches on learned NEPs in LAMMPS, and an anneal on PET-MAD-S 1.6, 6 runs (100 atoms): 4,800 to 5,714 s each on 4 vCPUs (AMD EPYC).", "r²SCAN+rVV10 relaxation in VASP, 6 runs (100 atoms): 348 to 1,234 s each on 16 vCPUs (AMD EPYC, Intel Xeon).", "r²SCAN response to a field in VASP, with no result, 2 runs: 40 to 2,591 s each on 16 vCPUs (AMD EPYC, Intel Xeon).", "r²SCAN+rVV10 elastic constants in VASP, 5 runs (100 atoms): 607 to 1,319 s each on 16 vCPUs (AMD EPYC, Intel Xeon).", "HSE06 levels in VASP, 4 runs (100 atoms): 48 to 75 s each on 16 vCPUs (AMD EPYC, Intel Xeon).", "r²SCAN optical spectrum in VASP, 4 runs (100 atoms): 178 to 527 s each on 16 vCPUs (AMD EPYC, Intel Xeon).", "r²SCAN response to a field in VASP, 2 runs (100 atoms): 944 to 1,888 s each on 16 vCPUs (AMD EPYC).", "a step, with no result, 2 runs: 346 to 5,415 s each on 16 vCPUs (AMD EPYC).", "r²SCAN+rVV10 elastic constants in VASP, with no result: 329 s on 16 vCPUs (AMD EPYC)."]}